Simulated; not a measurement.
{"formula": "Sn2Se3S", "space_group": "P-1", "property": "Seebeck coefficient against doping and temperature", "of": {"carriers": "holes"}, "method": {"name": "Boltzmann equation at a constant relaxation time, on HSE06's bands with spin–orbit coupling, as our own script fitted them to its levels and r²SCAN's", "program": "The DFT code and BoltzTraP2 26.3.1", "known_error": "In our tests on 16 doped crystals with gaps under 1 eV in r²SCAN, it missed 66 measured coefficients by 20 μV/K in the median, and nine in ten by under 70."}, "notes": ["BoltzTraP2 interpolated the bands from 615 k-points that symmetry leaves distinct, and misses further points near the edges by about 3 meV.", "Each mass is that of one parabolic band with as many holes and the same conductivity or Seebeck coefficient. Those are of the holes alone, and count the undoped crystal's own among them.", "The values without an axis are for grains of all orientations side by side. In so low a symmetry the axes are the conductivity's principal ones, which are found anew at each doping and temperature.", "While one sign of carrier conducts, the coefficient depends on how the relaxation time changes with energy, and not on its length. The second set of values has scattering in proportion to the density of states, which in doped crystals missed measurements by more, nearly always falling short, and sometimes had the wrong sign.", "Doping only moves the Fermi level in the static crystal's bands, which is crude at 10²¹ per cm³. Phonon drag and polarons are left out, and whether the crystal can be so doped or so heated isn't calculated."], "caution": "Some of these results are doubtful; see the notes after them.", "structure": {"cell": {"a": 6.661, "b": 7.566, "c": 7.566, "alpha": 60.01, "beta": 73.25, "gamma": 89.72}, "sites": [["Sn", "2i", 0.0006, 0.0001, 0.2527], ["Sn", "2i", 0.001, 0.502, 0.7486], ["Se", "2i", 0.251, 0.8739, 0.9988], ["Se", "2i", 0.2525, 0.3744, 0.4983], ["Se", "2i", 0.2526, 0.3753, 0.9988], ["S", "2i", 0.2273, 0.8705, 0.5073]], "relaxed_in": "r²SCAN+rVV10", "starting_structure": "a calculated one from the Open Quantum Materials Database"}, "values": {"net_doping_per_cm3": [1e+18, 1e+19, 1e+20, 1e+21], "seebeck_coefficient_microvolt_per_K": {"300 K": [649, 453, 270, 108], "600 K": [743, 545, 348, 155], "900 K": [409, 578, 385, 190]}, "seebeck_coefficient_with_scattering_by_density_of_states_microvolt_per_K": {"300 K": [505, 310, 138, 56], "600 K": [652, 456, 264, 110], "900 K": [-390, 476, 329, 150]}, "seebeck_coefficient_by_axis_microvolt_per_K": {"best conducting": {"300 K": [648, 455, 284, 103], "600 K": [743, 544, 346, 147], "900 K": [436, 571, 377, 178]}, "second": {"300 K": [637, 437, 244, 101], "600 K": [728, 530, 334, 152], "900 K": [319, 573, 383, 203]}, "third": {"300 K": [673, 475, 282, 127], "600 K": [761, 563, 366, 173], "900 K": [473, 595, 401, 192]}}, "conductivity_over_relaxation_time_1e18_per_ohm_m_s": {"300 K": [0.031, 0.31, 3.0, 26], "600 K": [0.023, 0.23, 2.3, 20], "900 K": [0.025, 0.18, 1.8, 16]}, "conductivity_over_relaxation_time_by_axis_1e18_per_ohm_m_s": {"best conducting": {"300 K": [0.039, 0.39, 4.0, 37], "600 K": [0.031, 0.31, 3.1, 27], "900 K": [0.032, 0.24, 2.4, 21]}, "second": {"300 K": [0.034, 0.33, 3.1, 22], "600 K": [0.021, 0.21, 2.0, 17], "900 K": [0.024, 0.16, 1.6, 14]}, "third": {"300 K": [0.02, 0.2, 2.0, 18], "600 K": [0.017, 0.17, 1.7, 16], "900 K": [0.02, 0.15, 1.5, 14]}}, "undoped_seebeck_coefficient_microvolt_per_K": {"600 K": -503, "900 K": -394}, "undoped_seebeck_coefficient_with_scattering_by_density_of_states_microvolt_per_K": {"600 K": -896, "900 K": -621}, "undoped_seebeck_coefficient_by_axis_microvolt_per_K": {"best conducting": {"600 K": -451, "900 K": -369}, "second": {"600 K": -587, "900 K": -464}, "third": {"600 K": -464, "900 K": -327}}, "undoped_conductivity_over_relaxation_time_1e18_per_ohm_m_s": {"600 K": 0.00044, "900 K": 0.027}, "undoped_conductivity_over_relaxation_time_by_axis_1e18_per_ohm_m_s": {"best conducting": {"600 K": 0.00052, "900 K": 0.032}, "second": {"600 K": 0.00047, "900 K": 0.029}, "third": {"600 K": 0.00031, "900 K": 0.019}}, "undoped_carriers_of_each_sign_per_cm3": {"600 K": 4400000000000000.0, "900 K": 2.9e+17}, "fermi_level_below_the_valence_band_top_eV": {"300 K": [-0.11, -0.05, 0.01, 0.1], "600 K": [-0.31, -0.19, -0.07, 0.07], "900 K": [-0.52, -0.35, -0.17, 0.03]}, "conductivity_mass_in_electron_masses": {"300 K": [0.91, 0.91, 0.93, 1.1], "600 K": [1.2, 1.2, 1.2, 1.4], "900 K": [1.6, 1.6, 1.6, 1.7]}, "seebeck_mass_in_electron_masses": {"300 K": [3.3, 3.4, 3.7, 4.0], "600 K": [3.5, 3.5, 3.4, 3.2], "900 K": [3.1, 3.1, 3.1, 2.9]}, "highest_power_factor_over_relaxation_time_1e10_W_per_m_K2_s": {"300 K": 34, "600 K": 50, "900 K": 58}, "doping_at_that_power_factor_per_cm3": {"300 K": 5e+20, "600 K": 7e+20, "900 K": 1e+21}, "seebeck_coefficient_at_that_power_factor_microvolt_per_K": {"300 K": 153, "600 K": 184, "900 K": 190}, "gap_of_these_bands_eV": 1.06}, "ground_state": {"method": "r²SCAN+rVV10", "program": "dft", "energy_above_hull_meV_per_atom": 10, "magnetic_order": "none"}, "notes_on_the_results": {"notes": ["The bands are r²SCAN's, corrected by a fit to HSE06's own levels at 52 k-points. Near the edges the fit misses a point that is left out of it by about 8 meV, on average.", "The bands have a gap of 1.06 eV, against a gap of 0.70 eV in r²SCAN with spin–orbit coupling.", "Within 0.3 eV of their top, the valence bands have maxima at the zone-boundary point k = (0, 0, 0.5) (one valley), at the zone-boundary point k = (0.5, −0.5, 0) (one valley, 0.05 eV lower), at the zone-boundary point k = (0.5, 0, 0) (one valley, 0.05 eV lower), at the zone-boundary point k = (0.5, 0.5, 0.5) (one valley, 0.06 eV lower) and further off at other points. Here k is in the reciprocal axes of the conventional cell. Valleys with a barrier of under 15 meV between them count as one.", "The undoped crystal's own electrons and holes change the coefficient by 10 μV/K or more up to 10¹⁸ per cm³ at 900 K, and the second set's often at heavier doping and lower temperature too. Those values hang on the gap, and on giving electrons and holes the same relaxation time.", "The undoped values hang on the gap, and the coefficient above all on the assumption that electrons and holes have the same relaxation time. At 600 K they hold only for a perfect crystal, since a real one's defects can outnumber so few carriers. At 600 K the coefficient can be tens of μV/K off, since the sums count no state over 18 kT from the Fermi level. At 300 K the gap is too wide for the sums to give them.", "The highest power factor is sought among the dopings of 10¹⁷ to 10²¹ per cm³ that give the coefficient the carriers' own sign, and leave the Fermi level within 0.5 eV of the gap. At 900 K it is still rising at one of those limits.", "The remaining notes are on the crystal's structure and ground state.", "At its size, the gap in r²SCAN+rVV10 is typically 20 to 40% too narrow, by our tests, and can be under half the real one."]}, "run_times": {"this_property": ["r²SCAN single point (12 atoms, 36 k-points): 12 s on 4 vCPUs (AMD EPYC).", "r²SCAN single point (12 atoms, 144 k-points): 14 s on 16 vCPUs (AMD EPYC).", "r²SCAN single point with band energies, 2 runs (12 atoms, 64 k-points): 13 s (bands at 67 k-points) and 22 s (bands at 246 k-points) on 16 vCPUs (AMD EPYC).", "r²SCAN+SOC single point with band energies, 11 runs (12 atoms, 64 k-points): from 26 s (bands at 47 k-points) to 95 s (bands at 17 k-points) on 16 vCPUs, summing to 11 min.", "Gaussian-process model of a hybrid's correction to the bands, 4 runs: 5 s each on 4 vCPUs (Intel Xeon), summing to 20 s.", "HSE06+SOC single point with band energies, 4 runs (12 atoms, 18 k-points, light settings): from 2.0 min (bands at 12 k-points) to 2.9 min (bands at 9 k-points) on 32 vCPUs (Intel Xeon), summing to 9.8 min.", "BoltzTraP2, band interpolation and Boltzmann transport (12 atoms, 14 bands, 615 irreducible k-points): 9 s on 4 vCPUs (Intel Xeon).", "BoltzTraP2, band interpolation and search for valleys (12 atoms, 14 bands, 615 irreducible k-points): 6 s on 4 vCPUs (Intel Xeon).", "Together these used 8.5 vCPU-hours."]}}